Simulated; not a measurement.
{"formula": "Sr2MgMoO6", "space_group": "I4/m", "property": "electric field gradients and quadrupole couplings", "method": {"name": "r²SCAN", "program": "dft", "known_error": "In our tests on 74 crystals, 83 quadrupole couplings of various elements lay typically 10% from the measured ones, and within 25% four times in five, though small ones can be far off."}, "notes": ["The gradients are for atoms at rest. Vzz is the tensor's principal value of largest size. A coupling is the size of eQVzz/h, for the isotope's tabulated quadrupole moment Q (Stone, IAEA, INDC(NDS)-0833, 2021). A site's number counts its element's sites in the structure's order.", "The remaining notes are on the crystal's structure and ground state.", "A measured crystal that otherwise matches it is reported with a distortion to a lower symmetry, which the calculated one lacks.", "The gap in r²SCAN is typically 20 to 30% too narrow, by our tests."], "values": {"sites": {"Sr": {"Vzz_1e21_V_per_m2": -3.4, "asymmetry": 0.0, "isotope": "87Sr", "quadrupole_coupling_size_MHz": 25.1, "highest_NQR_line_MHz": 4.18}, "Mg": {"Vzz_1e21_V_per_m2": 0.094, "asymmetry": 0.0, "Vzz_axis": "along c (towards a neighbouring O)", "isotope": "25Mg", "quadrupole_coupling_size_MHz": 0.454, "highest_NQR_line_MHz": 0.136}, "Mo": {"Vzz_1e21_V_per_m2": 1.0, "asymmetry": 0.0, "isotope": "95Mo", "quadrupole_coupling_size_MHz": 0.534, "highest_NQR_line_MHz": 0.16}, "O1": {"Vzz_1e21_V_per_m2": 0.45, "asymmetry": 0.0, "isotope": "17O", "quadrupole_coupling_size_MHz": 0.28, "highest_NQR_line_MHz": 0.084}, "O2": {"Vzz_1e21_V_per_m2": 0.57, "asymmetry": 0.78, "isotope": "17O", "quadrupole_coupling_size_MHz": 0.353, "highest_NQR_line_MHz": 0.097}}}, "structure": {"cell": {"a": 5.559, "c": 7.96}, "sites": [["Sr", "4d", 0, 0.5, 0.25], ["Mg", "2a", 0, 0, 0], ["Mo", "2b", 0, 0, 0.5], ["O", "4e", 0, 0, 0.259], ["O", "8h", 0.2238, 0.2946, 0]], "relaxed_in": "r²SCAN", "starting_structure": "a calculated one from the Materials Project"}, "ground_state": {"method": "r²SCAN", "program": "dft", "energy_above_hull_meV_per_atom": 0, "magnetic_order": "none"}, "run_times": {"this_property": ["r²SCAN single point with electric field gradients (10 atoms, 300 k-points): 4 s on 4 vCPUs (AMD EPYC)."]}}